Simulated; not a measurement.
{"subject": "Segregation of Ni in place of Ru to the metastable form of the coincidence interface of RuAl(110) with O-terminated α-quartz SiO2(0001)", "series": ["Guests in place of Ru at the metastable form of the coincidence interface of RuAl(110) with O-terminated α-quartz SiO2(0001), in which the guest changes", "Ni in place of Ru at the interfaces of RuAl (CsCl type), in which the other material or the faces that meet changes"], "method": "Plane-wave PAW r²SCAN, at a cutoff of 540 eV, with no spin–orbit coupling, zero-point energy or entropy. The periodic cell has 234 sites and one guest for every 1.26 nm² of the interface, 8.4 Å from its images. Its size is fixed, and its second interface, whose atoms are held, is 13.8 Å away across the RuAl. The learned potential PET-MAD proposed forms at the interface from 67 starts. r²SCAN relaxed 9 of those forms, mostly the likeliest to be lowest. The perfect crystal, in a cell of 128 sites, was searched likewise. Throughout, the perfect crystal included, the guest replaces one Ru atom. It may prefer another sort of site, which isn't compared here. A guest beside a vacancy wasn't tried, and a large one may lie lower there. Nor was it tried on the sites of the SiO2 or inside that, where it may lie lower. Relaxations ran to 0.015 eV/Å, looser than the program's default, on 3 k-points with a Gaussian smearing of 0.25 eV. Each energy is a single point on 19 k-points, at a smearing of 0.15 eV, with a search for lower electronic states, extrapolated to no smearing. In those the program solves a few k-points and interpolates to the rest, which isn't its default, and the search's trials take a coarser mesh. The other cells' meshes are about as dense. The other methods are such single points on r²SCAN's lowest structures, scaled to their own volume of RuAl: PBEsol (510 eV, lengths × 0.9975) and RPBE (510 eV, lengths × 1.0131). Neighbours are an element's atoms up to 1.25 times as far as its nearest. A segregation energy is a form's energy less that of the guest's lowest form in the perfect crystal, so a negative one means that the interface binds it. Whether the guest would dissolve or precipitate isn't tested.", "known_errors": "In our tests on 6 cases at interfaces, twice the area moved the lowest segregation energy by 0.04 eV on average (8% of the mean size, and at most 0.11 eV), and the change in the work of separation by 0.07 eV on average (8% of the mean size, and at most 0.18 eV). Harder searches on other potentials found a form over 0.05 eV lower, in the bulk or at the interface, in none of 20 random cases, and on the faces in 4 of 20. None of those tests had a compound wire or SiO2. ", "lab_check": "Too few measurements could be compared to pass or fail our segregation energies at interfaces. Against the only one, a loosely measured enthalpy at Al's interface with Al₂O₃, r²SCAN bound the guest too weakly, by 57% of the measured size.", "clean_interface": {"method": "r²SCAN", "surface_cells_of_wire_and_partner": [10, 6], "angle_between_their_shortest_lattice_vectors_deg": 0.0, "wire_strain_percent": 0, "partner_principal_strains_percent": [1.1, -1.0], "wire_thickness_A": 13.8, "partner_thickness_A": 10.8, "wire_atoms_in_a_full_layer": 20, "wire_atoms_added_at_the_interface": 12, "wires_outer_layers": [{"atoms": 12, "spacing_from_the_partners_first_layer_A": 1.1}], "pairs_across_the_interface": {"Al-O": {"shortest_A": 1.73, "within_2.24_A": {"pairs_per_nm2": 11.9, "mean_A": 1.87}}, "Al-Si": {"shortest_A": 2.62, "within_2.78_A": {"pairs_per_nm2": 0.8, "mean_A": 2.62}}, "Ru-O": {"shortest_A": 2.02, "within_2.54_A": {"pairs_per_nm2": 5.6, "mean_A": 2.19}}, "Ru-Si": {"shortest_A": 2.67, "within_3.08_A": {"pairs_per_nm2": 1.6, "mean_A": 2.83}}}, "work_of_parting_one_layer_within_the_wire_J_m2": 2.83, "partner": "Every layer of it has distorted, by 0.16 to 1.11 Å.", "doubts": ["Some of these results are doubtful; see the notes after them."], "found_by": "learned potentials' searches over translations and the number of the wire's formula units, with the lowest forms relaxed in r²SCAN. The orientation and termination were chosen, and the interface was kept sharp.", "antisites": "The clean interface already has Ru on sites of the crystal's Al (0.5 to 2.6 Å from the plane). Sites here are named by their atoms in the clean cell. So a guest or vacancy in such an atom's place is really on the other sublattice, and its binding includes that antisite's removal, while the other element in its place restores the crystal's order.", "notes_on_the_results": {"doubts": ["It has an electronic state 0.21 eV a cell below the one in which it was relaxed."]}}, "doubts": ["Some of these results are doubtful; see the notes after them."], "in_the_perfect_crystal": [{"form": "in place of Ru", "r²SCAN": {"site_without_the_guest": {"neighbours": "8 Al at a mean 2.58 Å and 6 Ru at a mean 2.98 Å", "Voronoi_volume_A3": 13.3}, "guest_to_neighbours_A": {"Al": [2.59, 2.59, 2.59, 2.59, 2.59, 2.59, 2.59, 2.59], "Ru": [2.95, 2.95, 2.95, 2.95, 2.95, 2.95]}, "guest_Voronoi_volume_A3": 13.2, "largest_move_of_the_host_A": 0.03, "guest_Bader_charge_e": -1.07, "guest_Hirshfeld_moment_muB": 0.0}, "PBEsol": {"guest_Hirshfeld_moment_muB": 0.0}, "RPBE": {"guest_Hirshfeld_moment_muB": 0.0}}], "at_the_interface": [{"form": "off its site, 0.7 Å from the plane, with one Ru site left empty 2.5 Å away", "such_places_per_nm2": 0.79, "r²SCAN": {"site_without_the_guest": {"neighbours": "2 O at a mean 2.29 Å, 2 Ru at a mean 2.50 Å, 5 Al at a mean 2.72 Å and 1 Si at a mean 2.67 Å", "Voronoi_volume_A3": 13.7}, "guest_off_that_site_A": 2.48, "guest_to_neighbours_A": {"O": [2.06, 2.25], "Al": [2.49, 2.78, 3.05], "Ru": [2.51, 2.52], "Si": [2.71]}, "guest_Voronoi_volume_A3": 16.3, "largest_move_of_the_host_A": 0.61, "guest_Bader_charge_e": 0.19, "guest_Hirshfeld_moment_muB": 1.07, "segregation_energy_eV": -0.79}, "PBEsol": {"guest_Hirshfeld_moment_muB": 0.68}, "RPBE": {"guest_Hirshfeld_moment_muB": 0.83}}, {"form": "in place of Ru, 0.8 Å from the plane (the roomiest site)", "such_places_per_nm2": 0.79, "r²SCAN": {"site_without_the_guest": {"neighbours": "1 O at a mean 2.20 Å, 4 Ru at a mean 2.50 Å and 3 Al at a mean 2.84 Å", "Voronoi_volume_A3": 16.4}, "guest_to_neighbours_A": {"O": [2.03], "Ru": [2.46, 2.47, 2.6, 2.74], "Al": [2.69, 2.78, 2.84]}, "guest_Voronoi_volume_A3": 16.1, "largest_move_of_the_host_A": 0.26, "guest_Bader_charge_e": 0.17, "guest_Hirshfeld_moment_muB": 0.87, "segregation_energy_eV": -0.45}}, {"form": "in place of Ru, 0.6 Å from the plane", "such_places_per_nm2": 0.79, "r²SCAN": {"site_without_the_guest": {"neighbours": "1 O at a mean 2.17 Å, 4 Ru at a mean 2.65 Å and 4 Al at a mean 2.80 Å", "Voronoi_volume_A3": 15.6}, "guest_to_neighbours_A": {"O": [1.98], "Al": [2.39, 2.52, 2.94], "Ru": [2.42, 2.64, 2.72, 2.9]}, "guest_Voronoi_volume_A3": 14.8, "largest_move_of_the_host_A": 0.21, "guest_Bader_charge_e": -0.39, "guest_Hirshfeld_moment_muB": 0.35, "segregation_energy_eV": -0.43}}, {"form": "in place of Ru, 0.7 Å from the plane", "such_places_per_nm2": 0.79, "r²SCAN": {"site_without_the_guest": {"neighbours": "1 O at a mean 2.02 Å, 5 Ru at a mean 2.66 Å and 3 Al at a mean 2.79 Å", "Voronoi_volume_A3": 14.8}, "guest_to_neighbours_A": {"O": [1.92], "Al": [2.43, 2.48, 2.56], "Ru": [2.5, 2.63, 2.73, 2.97, 3.0]}, "guest_Voronoi_volume_A3": 13.9, "largest_move_of_the_host_A": 0.8, "guest_Bader_charge_e": -0.43, "guest_Hirshfeld_moment_muB": 0.21, "segregation_energy_eV": 0.0}}, {"form": "in place of Ru, 2.6 Å from the plane", "such_places_per_nm2": 0.79, "r²SCAN": {"site_without_the_guest": {"neighbours": "7 Al at a mean 2.59 Å and 4 Ru at a mean 2.99 Å", "Voronoi_volume_A3": 16.3}, "guest_to_neighbours_A": {"Al": [2.5, 2.51, 2.51, 2.53, 2.54, 2.56, 2.57], "Ru": [2.92, 2.92, 2.93, 2.99]}, "guest_Voronoi_volume_A3": 15.1, "largest_move_of_the_host_A": 0.15, "guest_Bader_charge_e": -1.46, "guest_Hirshfeld_moment_muB": 0.01, "segregation_energy_eV": 0.01}}, {"form": "in place of Ru, 2.6 Å from the plane", "such_places_per_nm2": 0.79, "r²SCAN": {"site_without_the_guest": {"neighbours": "4 Ru at a mean 2.77 Å and 7 Al at a mean 2.65 Å", "Voronoi_volume_A3": 13.9}, "guest_to_neighbours_A": {"Ru": [2.47, 2.74, 2.88, 2.91, 2.99], "Al": [2.54, 2.57, 2.57, 2.61, 2.66, 2.66, 2.7]}, "guest_Voronoi_volume_A3": 13.5, "largest_move_of_the_host_A": 0.18, "guest_Bader_charge_e": -0.86, "guest_Hirshfeld_moment_muB": 0.39, "segregation_energy_eV": 0.2}}, {"form": "in place of Ru, 2.5 Å from the plane (the tightest site)", "such_places_per_nm2": 0.79, "r²SCAN": {"site_without_the_guest": {"neighbours": "7 Al at a mean 2.60 Å and 6 Ru at a mean 2.94 Å", "Voronoi_volume_A3": 13.6}, "guest_to_neighbours_A": {"Al": [2.5, 2.5, 2.59, 2.61, 2.61, 2.64, 2.67], "Ru": [2.61, 2.63, 2.95, 2.96, 3.05, 3.07]}, "guest_Voronoi_volume_A3": 13.3, "largest_move_of_the_host_A": 0.21, "guest_Bader_charge_e": -1.02, "guest_Hirshfeld_moment_muB": 0.09, "segregation_energy_eV": 0.45}}], "lowest_form": {"segregation_energy_eV": {"r²SCAN": -0.79, "PBEsol": -0.38, "RPBE": -0.48}, "agreement": "The methods agree on the sign. In r²SCAN, PBEsol and RPBE the interface binds the guest. They span 0.41 eV, or 52% of the largest."}, "structure": {"about": "The lowest form at the interface, relaxed in r²SCAN, in Å, from the guest outwards. The interface is normal to z.", "cell": [[0.0, 8.436, 0.0], [-14.914, 0.0, 0.0], [-0.378, -0.368, 24.604]], "atoms": "Ni 0.00 0.00 0.00; O 0.07 1.72 1.12; O -1.70 -0.04 1.47; Al 0.14 1.42 -2.04; Ru 1.40 -0.82 -1.92; Ru -1.27 -0.83 -2.01; Si -0.96 1.15 2.25; Al -2.65 -0.83 0.19; Al 2.86 -1.05 0.08; Al 0.11 3.24 0.14; O 0.69 -1.79 2.77; O 3.05 -0.03 1.47; O -0.13 0.57 3.52; Al 0.09 -3.02 -1.93; Al -2.78 1.32 -1.89; O -2.69 -2.47 1.00; Al 3.04 1.15 -1.97; O 2.61 -2.71 1.07; Si 1.39 -3.10 2.16; O -1.95 2.29 2.83; Ru -1.43 3.43 -1.86; Si 0.37 -0.86 4.06; Ru 1.72 3.42 -1.86; O 0.34 -4.02 1.41; Al 0.08 -0.82 -4.21; Ru -1.42 1.27 -4.05; Ru -2.89 -2.81 -2.10; Ru 1.58 1.27 -4.09; Ru -4.49 1.10 -0.04; Al 3.02 -2.81 -2.15; Si 4.04 0.97 2.19; Ru -4.28 -0.78 -1.98; O 3.21 2.25 2.75; Ru 4.62 -0.87 -1.79; Al -2.90 4.21 -0.02; Al 3.04 -0.85 -4.07; Al -2.87 -0.84 -4.19; Si -3.49 -3.14 2.26; O 1.74 -0.66 4.89; Ru -1.39 -2.97 -4.10; Al 0.10 3.36 -4.05; Ru 1.50 -2.95 -4.11; O -0.77 -1.50 5.02; Al 3.49 -4.07 0.21; O 2.15 -3.87 3.36; O 5.31 1.32 1.15; O -2.52 -3.64 3.46; Si -2.18 3.33 4.05; Ru 4.36 3.37 -1.86; O -3.98 4.00 1.42; Si 2.77 3.22 3.97; O -3.33 -0.84 4.72; O 1.69 2.58 4.99; Ru -4.43 3.34 -1.91; O -4.64 -2.20 2.89; O 4.76 0.27 3.46; O -5.46 1.96 1.54; Al -2.92 3.35 -4.08; Ru -5.98 -0.87 -0.17; O -0.82 3.46 4.91; Ru -4.40 1.24 -3.98; Al 3.03 3.39 -4.17; Ru 4.50 1.26 -4.09; Al 6.19 -0.42 0.48; Al 0.05 1.27 -6.17; Si -2.19 -1.30 5.79; O 4.80 -2.41 3.41; Si -4.79 -1.11 4.09; Al 5.96 1.31 -2.09; O -5.45 0.22 3.47; Al 5.78 2.89 0.20; Ru -1.43 -0.84 -6.26; Ru 1.56 -0.83 -6.23; Al -6.06 1.26 -1.93; Si 0.35 2.87 5.85; O 4.92 4.12 1.44; O -3.40 2.83 4.98; O 6.23 -2.05 1.35; O -0.09 1.49 6.53; Ru -4.43 -2.97 -4.07; Al -5.73 -2.95 -1.88; Si 2.72 -1.13 6.08; Si 5.13 -1.07 4.27; Ru -5.83 3.47 0.22; Ru 4.55 -2.96 -4.08; Al 0.07 -2.95 -6.26; Si -6.42 0.99 2.41; Al 5.93 -3.08 -1.94; Al -2.94 1.27 -6.18; Si 5.73 -3.20 2.37; Al 3.04 1.27 -6.21; O 4.26 -1.18 5.61; Ru -1.44 3.38 -6.18; O -2.08 -0.14 6.92; Ru 1.54 3.37 -6.23; Al -5.92 -0.85 -4.10; O 4.09 3.59 4.82; Al 5.98 -0.85 -4.18; O -7.23 0.01 1.43; O 2.32 -2.60 6.58; Al -2.91 -2.96 -6.18; Al 3.02 -2.96 -6.17; O -2.59 -2.67 6.54; Ru 7.33 -0.91 -1.94; Ru -4.43 -0.86 -6.19; Ru 4.51 -0.85 -6.22; O 2.68 -0.07 7.30; Si -1.12 0.92 7.65; Ru -7.28 -3.11 0.06; Al -5.93 3.35 -4.05; O -5.77 -1.66 5.26; Al 6.01 3.37 -4.06; Si -4.81 3.07 5.73; O 0.61 3.94 7.05; O 4.52 1.73 6.63; O 6.69 -1.00 4.67; O -5.94 3.51 4.64; Ru -4.42 3.38 -6.18; O -7.47 1.90 3.22; Ru 7.48 3.35 -1.78; Ru 4.54 3.38 -6.21; Al 0.08 -0.85 -8.37; Si 5.06 3.12 6.01; Si 1.39 -3.26 7.71; O -5.21 1.69 6.49; Ru -1.43 1.26 -8.30; Ru 1.52 1.27 -8.31; O 6.90 -3.97 3.21; O 0.39 -2.16 8.31; Al -5.89 1.26 -6.15; Ru 7.51 1.24 -4.04; Si 3.67 1.08 7.83; Al 6.03 1.26 -6.19; O -1.98 2.12 8.28; O -0.30 0.27 8.86; Al -2.97 -0.83 -8.33; Ru -7.38 -2.95 -3.98; Al 3.03 -0.84 -8.33; Ru -1.47 -2.94 -8.33; Ru 1.55 -2.96 -8.32; Al 0.01 3.38 -8.32; O 6.54 2.96 5.41; Si -3.67 -3.23 7.62; Al -5.95 -2.96 -6.20; Si -7.44 3.24 4.12; Al 6.06 -2.96 -6.16; O 2.74 2.18 8.54; O -4.70 -4.19 6.83; Si -7.21 -1.31 5.89; Al -2.91 3.36 -8.33; Al 3.04 3.36 -8.33; Ru -4.44 1.28 -8.30; Ru 4.54 1.27 -8.31; Si 0.23 -1.10 9.52; O -4.43 -1.98 8.29; O 5.11 -4.20 7.18; Ru 7.52 -0.84 -6.21; Ru -4.39 -2.97 -8.28; Ru 4.52 -2.96 -8.25; Si -6.18 1.05 7.62; O -7.14 -0.04 6.89; O 2.31 -3.74 8.96; O 4.70 0.53 8.94; O 7.16 -2.60 6.70; O -3.00 -4.04 8.83; O 5.30 -1.95 8.47; Al -5.89 -0.85 -8.33; Si -2.29 3.12 9.51; Ru 7.52 3.36 -6.16; Al 6.01 -0.84 -8.33; O -5.38 0.33 8.82; Si 6.16 -3.16 7.83; Al 0.07 1.26 -10.42; O 1.57 -0.74 10.38; Si 2.63 3.30 9.67; Ru -1.48 -0.83 -10.45; Ru 1.58 -0.89 -10.52; Si -4.82 -1.02 9.53; Al -5.93 3.39 -8.32; O -0.83 -1.69 10.60; Al -0.02 -2.93 -10.38; Al 6.06 3.37 -8.30; Al 2.96 1.31 -10.35; Al -2.96 1.27 -10.36; Si 5.20 -0.84 9.61; O -1.02 3.67 10.36; Ru 1.49 3.40 -10.44; O -7.06 2.23 8.26; Ru -1.42 3.35 -10.53; O -3.61 -0.59 10.54; Al 3.09 -2.98 -10.34; Al -2.94 -2.95 -10.46; O 1.48 2.90 10.79; Ru 7.54 1.26 -8.31; O -3.19 2.35 10.66; Ru -4.42 -0.84 -10.49; Ru 4.48 -0.78 -10.49; Ru 7.51 -2.95 -8.30; O 4.15 -1.31 10.81; Ru -4.43 3.37 -10.44; O 3.92 3.36 10.68; Ru 4.58 3.34 -10.43; O 6.99 -3.85 9.01; Al -5.91 1.25 -10.47; Al 6.09 1.27 -10.37; Al 2.57 -1.28 11.81; O -5.87 -1.80 10.51; Ru 1.23 0.88 12.08; Al -5.80 -2.93 -10.31; Al -0.25 2.91 11.85; Al 5.90 -2.91 -10.30; Al -0.41 -1.05 12.23; Ru -1.91 0.99 12.15; O 6.51 -0.69 10.55; Si -7.33 3.18 9.55; Ru -1.62 -3.33 11.99; O -6.02 3.47 10.47; O 6.49 2.45 10.50; Al -3.31 -1.47 12.11; Ru 1.18 -3.35 12.27; Ru -4.56 0.85 12.03; Ru 7.52 -0.89 -10.47; Al 2.69 2.97 12.28; Ru 4.10 0.79 12.28; Al -3.38 3.30 12.19; Ru 4.12 -3.31 12.18; Al 5.44 2.99 11.87; Ru 7.49 3.46 -10.58; Ru -5.12 -3.31 11.97; Al 5.71 -1.34 12.15; Al -6.32 -1.03 12.10; Al -6.17 2.73 12.12; Ru 6.98 0.92 12.06; Ru 7.50 -3.09 -12.24"}, "notes_on_the_results": {"doubts": ["The clean interface is only metastable. ", "In r²SCAN and RPBE, at the interface, the cell without the guest is magnetic, which may be an artefact."]}, "run_times": ["relaxations with the learned potential PET-MAD, which propose the guest's sites, 2 runs (128 to 234 atoms): 53 to 630 s each on 16 vCPUs (AMD EPYC, Intel Xeon).", "r²SCAN relaxation, 2 runs (128 atoms): 159 to 252 s each on 8 vCPUs (AMD EPYC).", "r²SCAN single point, with a search for lower electronic states, in the DFT code, 6 runs (128 to 234 atoms): 33 to 198 s each on one H100.", "r²SCAN single point, with a search for lower electronic states, in the DFT code (128 atoms): 452 s on 16 vCPUs (AMD EPYC 9755).", "PBEsol stresses of the perfect crystal, for its lattice, in the DFT code (2 atoms): 5 s on 16 vCPUs (AMD EPYC).", "PBEsol single point, with a search for lower electronic states, in the DFT code (128 atoms): 131 s on 16 vCPUs (AMD EPYC).", "PBEsol single point, with a search for lower electronic states, in the DFT code, 2 runs (128 to 234 atoms): 25 to 71 s each on one H200.", "RPBE stresses of the perfect crystal, for its lattice, in the DFT code (2 atoms): 5 s on 16 vCPUs (AMD EPYC).", "RPBE single point, with a search for lower electronic states, in the DFT code (128 atoms): 207 s on 16 vCPUs (AMD EPYC).", "RPBE single point, with a search for lower electronic states, in the DFT code, 2 runs (128 to 234 atoms): 24 to 92 s each on one H200.", "r²SCAN relaxation, 13 runs (234 atoms): 415 to 3,474 s each on 16 vCPUs (AMD EPYC, AMD EPYC 9755, Intel Xeon).", "r²SCAN single point, with a search for lower electronic states, in the DFT code (234 atoms): 211 s on one H200.", "r²SCAN single point, with a search for lower electronic states, in the DFT code, 4 runs (234 atoms): 1,591 to 2,641 s each on 32 vCPUs (AMD EPYC, Intel Xeon).", "r²SCAN relaxation, 2 runs (234 atoms): 34 to 62 s each on one H100.", "PBEsol single point, with a search for lower electronic states, in the DFT code (234 atoms): 56 s on one H100.", "RPBE single point, with a search for lower electronic states, in the DFT code (234 atoms): 111 s on one H100."]}